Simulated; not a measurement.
{"formula": "CaCoGe3", "space_group": "Cmmm", "property": "relaxed structure and formation energy", "method": {"name": "r²SCAN", "program": "dft", "known_error": "On magnetic metals in our tests, it missed measured formation enthalpies by 0.08 eV per atom and volumes by 2% on average. Its competing phases and elements may have used any of our builds. Put on one zero, their energies agreed within 0.13 meV per atom in nine of ten, but about one magnetic run in fifty ended in another state."}, "notes": ["A learned potential took the relaxation's first steps, and DFT finished it. No distortion of lower symmetry was looked for, except any that an order of spins or orbitals brings, so the crystal may be unstable against one.", "The hull is built from a list of measured and predicted phases of these elements, in the same method. Most of those were relaxed by a learned potential and then loosely by DFT, which in a few left the potential's cell as it was.", "In our tests the cohesive energies of 22 transition metals missed by 0.4 eV per atom on average, and a compound carries its elements' errors in proportion.", "The states at the Fermi level are averaged over about 0.1 eV.", "A label such as Ge1 counts that element's sites, in the structure's order.", "The formation energy is relative to fcc Ca, ferromagnetic fcc Co (lower in r²SCAN than its usual form) and diamond Ge.", "r²SCAN puts the magnetic metals Cr, Fe and Co too low in energy beside many of their compounds, so one that has been made can seem unstable, most of all where that element is among its competing phases. In our tests, the formation energies of CoSb, Co₂P, Zr₂Co, HfCo₂, FeGe, FeSi and Cr₃Si lay about 0.1 to 0.2 eV per atom above measured ones, but those of Pt's alloys with Cr or Fe (CrPt₃, FePt, FePt₃ and Fe₃Pt) lay about as far below.", "r²SCAN can give a metal moments that are too large, or that the real one lacks, and can choose the wrong order."], "caution": "Some of these results are doubtful; see the notes after them.", "values": {"formation_energy_eV_per_atom": -0.343, "energy_above_hull_meV_per_atom": 35, "cohesive_energy_eV_per_atom": 4.03, "band_gap_eV": 0.0, "states_at_fermi_level_per_eV_per_atom": 0.48, "unenhanced_sommerfeld_coefficient_mJ_per_K2_per_mol_of_atoms": 1.14, "density_g_per_cm3": 5.71, "volume_Å3_per_atom": 18.45, "magnetic_order": "antiferromagnetic", "kind_of_order_is_decided_in_this_method": false, "net_moment_μB_per_formula_unit": 0.0, "dimensions_of_bonding": 3, "is_polar": false, "nearest_neighbours_Å": {"Co–Ge": 2.3, "Ca–Ge": 3.08}, "neighbours": {"Ca": "10 Ge at 3.08 to 3.28 Å and 4 Co at 3.22 Å", "Co": "5 Ge (3 at 2.30 and 2 at 2.36 Å) and 4 Ca at 3.22 Å", "Ge1": "2 Co at 2.36 Å, 1 Ge at 2.48 Å and 2 Ca at 3.15 Å [4 more Ge at 2.93 Å]", "Ge2": "2 Co at 2.30 Å, 1 Ge at 2.49 Å and 2 Ca at 3.19 Å [4 more Ge at 2.93 Å]", "Ge3": "1 Co at 2.30 Å, 2 Ge at 2.55 Å and 6 Ca (4 at 3.08 and 2 at 3.28 Å)"}, "lowest_mixture_of_other_formulas": [{"formula": "CaGe2", "space_group": "R-3m", "share_of_atoms": 0.6, "formation_energy_eV_per_atom": -0.56, "structure_is_from": "the Materials Project"}, {"formula": "CoGe", "space_group": "Pnma", "share_of_atoms": 0.4, "formation_energy_eV_per_atom": -0.104, "structure_is_by_analogy": true}], "energy_above_that_mixture_meV_per_atom": 35}, "structure": {"cell": {"a": 4.07, "b": 21.538, "c": 4.209}, "sites": [["Ca", "4i", 0, 0.1692, 0], ["Co", "4j", 0, 0.3927, 0.5], ["Ge", "4i", 0, 0.4424, 0], ["Ge", "4j", 0, 0.0579, 0.5], ["Ge", "4j", 0, 0.2858, 0.5]], "relaxed_in": "r²SCAN", "before_relaxation": {"source": "a calculated one, made by putting other elements into a structure from the Materials Project or the Crystallography Open Database and relaxing it with the learned potential PET-OMat", "space_group": "Cmmm", "cell": {"a": 4.116, "b": 21.819, "c": 4.217}, "sites": [["Ca", "4i", 0, 0.1687, 0], ["Co", "4j", 0, 0.3921, 0.5], ["Ge", "4i", 0, 0.4424, 0], ["Ge", "4j", 0, 0.0576, 0.5], ["Ge", "4j", 0, 0.2855, 0.5]]}}, "notes_on_the_results": {"notes": ["Another structure of this formula, one from Alexandria in space group I4mm, lies 4 meV per atom below the crystal, which counts as a tie, and its volume is about 3% smaller.", "The magnetic order is undecided, since the lowest states are too close to rank with confidence."]}, "run_times": {"relaxation_and_ground_state": ["The learned potential PET-OMat, first guess at the structure, which DFT may not use (10 atoms): 7 s on 4 vCPUs (Intel Xeon).", "r²SCAN single point, 11 runs: from 11 s (10 atoms, 243 k-points, light settings) to 81 s (20 atoms, 100 k-points, spin-polarised, light settings) on 4 vCPUs, summing to 6.2 min.", "r²SCAN single point, 7 runs (20 atoms, spin-polarised): from 11 s (135 k-points, light settings) to 27 s (100 k-points, light settings) on 16 vCPUs, summing to 2.1 min.", "r²SCAN single point (20 atoms, 144 k-points, spin-polarised, light settings): 4 s on one H100 GPU.", "r²SCAN relaxation, 2 runs (spin-polarised, 5 steps): 14 s (10 atoms, 243 k-points) and 49 s (20 atoms, 240 k-points) on 16 vCPUs (AMD EPYC).", "r²SCAN single point (10 atoms, 243 k-points, spin-polarised, light settings): 22 min on 4 vCPUs (AMD EPYC 7R43).", "r²SCAN single point with band energies (20 atoms, 240 k-points, bands at 180 k-points, spin-polarised): 54 s on 16 vCPUs (AMD EPYC).", "Together these used 3.0 vCPU-hours and 4 s of an H100."]}}